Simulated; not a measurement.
{"formula": "Ta2Fe5AlB2", "space_group": "P4/mbm", "property": "plasma frequency and Fermi velocity", "method": {"name": "r²SCAN", "program": "The DFT code and BoltzTraP2 26.3.1", "known_error": "In our tests on 28 metals, its plasma frequencies missed the measured ones by 13% in the median and were mostly too high, most of all in the magnets Fe and FeSn, at 1.7 and 2.6 times the measured."}, "notes": ["BoltzTraP2 interpolated the bands from 255 irreducible k-points. The sums over the Fermi surface are at 300 K, without spin–orbit coupling. The plasma frequency is Drude's, unscreened. All electrons are taken to have one mean free path λ, which isn't calculated. Correlations that make electrons heavier are left out.", "These are the figures of the magnetic order that is given, and can change much with that order.", "The remaining notes are on the crystal's structure and ground state.", "r²SCAN puts the magnetic metals Cr, Fe and Co too low in energy beside many of their compounds, so one that has been made can seem unstable, most of all where that element is among its competing phases."], "caution": "The crystal's structure or ground state is in some doubt; see the notes after the results.", "values": {"plasma_frequency_eV": 1.79, "rms_fermi_velocity_1e5_m_per_s": 1.98, "resistivity_times_mean_free_path_1e-16_ohm_m2": 33.2, "lowest_plasma_frequency_eV": 1.32, "highest_plasma_frequency_eV": 2.46, "resistivity_times_mean_free_path_along_best_axis_1e-16_ohm_m2": 18.0, "resistivity_times_mean_free_path_along_worst_axis_1e-16_ohm_m2": 57.5, "spin_polarisation_of_current_percent": -14}, "structure": {"cell": {"a": 8.608, "c": 2.899}, "sites": [["Ta", "4g", 0.1775, 0.6775, 0], ["Fe", "2c", 0, 0.5, 0.5], ["Fe", "8j", 0.0681, 0.2201, 0.5], ["Al", "2a", 0, 0, 0], ["B", "4g", 0.3785, 0.8785, 0]], "relaxed_in": "r²SCAN", "starting_structure": "a calculated one from the Alexandria database"}, "ground_state": {"method": "r²SCAN", "program": "dft", "energy_above_hull_meV_per_atom": 138, "magnetic_order": "ferromagnetic", "kind_of_order_is_decided_in_this_method": false}, "notes_on_the_results": {"notes": ["The plasma frequency is 1.32 eV in the ab plane and 2.46 along c, with a root mean square of 1.79.", "The resistivity times λ is 57.5 × 10⁻¹⁶ Ω m² in the ab plane and 18.0 along c, with a harmonic mean of 33.2.", "The mean plasma frequency is 1.17 eV for the majority spin and 1.35 eV for the minority spin, which add in squares. In these sums the two spins have 0.13 and 0.20 states per eV and atom, with root-mean-square velocities of 2.08 and 1.91 × 10⁵ m/s. With one relaxation time, the current's spin polarisation is 14%, in favour of the minority spin.", "The remaining notes are on the crystal's structure and ground state.", "The magnetic order is undecided, since the lowest states are too close to rank with confidence. DFT often gives a metal weak moments that the real one lacks, so this one's may not be real."]}, "run_times": {"this_property": ["r²SCAN single point with band energies, 5 runs (20 atoms, 384 k-points, spin-polarised): from 24 s (bands at 51 k-points) to 2.4 min (bands at 320 k-points) on 16 vCPUs, summing to 6.0 min.", "BoltzTraP2, band interpolation and Boltzmann transport, 3 runs (20 atoms, 22 bands): from 6 s (120 irreducible k-points) to 7 s (51 irreducible k-points) on 4 vCPUs (AMD EPYC), summing to 19 s.", "Together these used 97 vCPU-minutes."]}}